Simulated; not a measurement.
{"formula": "Be2C", "space_group": "Fm-3m", "property": "the elastic constants, and the bulk, shear and Young's moduli", "method": {"name": "small strains, starting from the crystal as relaxed in SCAN", "program": "VASP 6.6.1", "run_in": "SCAN", "as_run": ["VASP strained the relaxed crystal, in SCAN."], "in_general": "The cell is strained slightly along each independent direction, its atoms are relaxed, and the elastic constants are read from the stresses, in the ground state's own method and magnetic order. The moduli are Hill's means for a dense polycrystal at 0 K. They say how a perfect crystal gives at first, and nothing of when it yields or breaks. Our DFT code, VASP or ABINIT gives the forces and stresses, and our own scripts fit the constants to them. Outside our DFT code they also relax the atoms, and they correct VASP's stress for its cutoff."}, "notes": ["VASP strained the relaxed crystal, in SCAN."], "structure": {"cell": {"a": 4.315}, "sites": [["Be", "8c", 0.25, 0.25, 0.25], ["C", "4a", 0, 0, 0]], "relaxed_in": "SCAN", "starting_structure": "a measured one from the Crystallography Open Database"}, "values": {"bulk_modulus_in_GPa": 211, "shear_modulus_in_GPa": 247, "Young's_modulus_in_GPa": 533}, "notes_on_the_results": {"notes": ["Elastic constants in GPa (atoms relaxed under strains of about 1%): C₁₁ = 612, C₁₂ = 10.2, C₄₄ = 217.", "A polycrystal, by Hill's mean: bulk modulus 211 GPa, shear modulus 247 GPa, Young's modulus 533 GPa, Poisson's ratio 0.08."]}, "run_times": {"this_calculation": ["The learned potential PET-OMat, finite-difference Hessian to precondition DFT's relaxation, 2 runs (3 atoms): 6 s each on 4 vCPUs (AMD EPYC).", "VASP, SCAN relaxation in a fixed cell for the elastic constants, 2 runs (3 atoms, 10×10×10 k-mesh, 2 steps): 27 to 28 s each on 4 vCPUs (Intel Xeon).", "Together these used 4.5 vCPU-minutes."]}}